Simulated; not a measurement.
{"formula": "Rb3CeBi2S6", "space_group": "C2/m", "property": "band gap", "method": {"name": "HSE06, without phonons or spin–orbit coupling", "program": "dft", "known_error": "We have no test on such magnets, and in our tests on 44 magnetic insulators of 3d metals HSE06 missed the measured gap by 0.7 eV on average."}, "notes": ["Spin–orbit coupling, which is left out, may narrow this gap.", "In our tests on 266 insulators with bismuth, it took 0.45 eV off the gap in the median, and up to 1.7.", "HSE06 with spin–orbit coupling isn't set up here for magnets.", "Coordinates of k are in the reciprocal axes of the conventional cell.", "The remaining notes are on the crystal's structure and ground state.", "r²SCAN leaves the 4f electron of trivalent Ce at the Fermi level, which can make an insulator a metal. A partly filled 4f shell has several states in r²SCAN, and a calculation can end in one that is up to 0.1 eV per atom above the lowest.", "The ground state's two gaps alone don't show whether spin–orbit coupling has inverted the bands.", "r²SCAN+rVV10 can choose the wrong magnetic order, or give one to a crystal that really has none."], "caution": "The crystal's structure or ground state is in some doubt; see the notes after the results.", "structure": {"cell": {"a": 7.23, "b": 12.523, "c": 7.999, "beta": 107.53}, "sites": [["Rb", "2a", 0, 0, 0], ["Rb", "4g", 0, 0.3327, 0], ["Ce", "2d", 0, 0.5, 0.5], ["Bi", "4h", 0, 0.1666, 0.5], ["S", "4i", 0.2315, 0, 0.7016], ["S", "8j", 0.235, 0.3322, 0.7015]], "relaxed_in": "r²SCAN+rVV10", "starting_structure": "a calculated one from the Alexandria database"}, "values": {"band_gap_eV": 2.92, "gap_type": "direct", "valence_top_at": "zone-boundary point k = (0, 0, 0.5)", "conduction_bottom_at": "zone-boundary point k = (0, 0, 0.5)", "least_direct_gap_eV": 2.92, "band_gap_with_spin_orbit_eV": null}, "ground_state": {"method": "r²SCAN+rVV10", "program": "dft", "energy_above_hull_meV_per_atom": 0, "band_gap_eV": 0.9, "band_gap_with_spin_orbit_eV": 0.31, "magnetic_order": "ferromagnetic", "kind_of_order_is_decided_in_this_method": false}, "notes_on_the_results": {"notes": ["Both edges belong to the minority spin.", "The remaining notes are on the crystal's structure and ground state.", "The magnetic order is undecided, since the lowest states are too close to rank with confidence."]}, "run_times": {"this_property": ["HSE06 single point with band energies (12 atoms, 3×3×3 k-mesh, bands at 7 k-points, spin-polarised): 3.6 min on 16 vCPUs (AMD EPYC)."]}}